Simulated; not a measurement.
{"formula": "TiMnFe", "space_group": "Imma", "property": "relaxed structure and formation energy", "method": {"name": "r²SCAN", "program": "dft", "known_error": "On magnetic metals in our tests, it missed measured formation enthalpies by 0.08 eV per atom and volumes by 2% on average. Its competing phases and elements may have used any of our builds. Put on one zero, their energies agreed within 0.13 meV per atom in nine of ten, but about one magnetic run in fifty ended in another state."}, "notes": ["A learned potential took the relaxation's first steps, and DFT finished it. No distortion of lower symmetry was looked for, except any that an order of spins or orbitals brings, so the crystal may be unstable against one.", "In our tests the cohesive energies of 22 transition metals missed by 0.4 eV per atom on average, and a compound carries its elements' errors in proportion.", "The states at the Fermi level are averaged over about 0.1 eV.", "The formation energy is relative to ω-Ti (lower in r²SCAN than its usual form), antiferromagnetic δ-Mn (lower in r²SCAN than its usual form) and ferromagnetic bcc Fe.", "Our list of phases has no other structure of this formula, so none was compared.", "r²SCAN puts the magnetic metals Cr, Fe and Co too low in energy beside many of their compounds, so one that has been made can seem unstable, most of all where that element is among its competing phases. In our tests, the formation energies of CoSb, Co₂P, Zr₂Co, HfCo₂, FeGe, FeSi and Cr₃Si lay about 0.1 to 0.2 eV per atom above measured ones, but those of Pt's alloys with Cr or Fe (CrPt₃, FePt, FePt₃ and Fe₃Pt) lay about as far below.", "r²SCAN can give a metal moments that are too large, or that the real one lacks, and can choose the wrong order."], "values": {"formation_energy_eV_per_atom": -0.153, "energy_above_hull_meV_per_atom": 23, "cohesive_energy_eV_per_atom": 4.35, "band_gap_eV": 0.0, "states_at_fermi_level_per_eV_per_atom": 0.64, "unenhanced_sommerfeld_coefficient_mJ_per_K2_per_mol_of_atoms": 1.51, "density_g_per_cm3": 6.53, "volume_Å3_per_atom": 13.45, "magnetic_order": "ferrimagnetic", "kind_of_order_is_decided_in_this_method": true, "net_moment_μB_per_formula_unit": 3.19, "dimensions_of_bonding": 3, "is_polar": false, "nearest_neighbours_Å": {"Fe–Fe": 2.38, "Mn–Fe": 2.42, "Ti–Mn": 2.82}, "neighbours": {"Ti": "6 Mn (4 at 2.82 and 2 at 2.85 Å), 6 Fe (2 at 2.82 and 4 at 2.88 Å) and 4 Ti (2 at 2.93 and 2 at 3.01 Å)", "Mn": "4 Fe at 2.42 Å, 2 Mn at 2.48 Å and 6 Ti (4 at 2.82 and 2 at 2.85 Å) [icosahedron]", "Fe": "2 Fe at 2.38 Å, 4 Mn at 2.42 Å and 6 Ti (2 at 2.82 and 4 at 2.88 Å) [icosahedron]"}, "lowest_mixture_of_other_formulas": [{"formula": "TiFe2", "space_group": "Fd-3m", "share_of_atoms": 0.5, "formation_energy_eV_per_atom": -0.218, "structure_is_by_analogy": true}, {"formula": "TiMn2", "space_group": "P6_3/mmc", "share_of_atoms": 0.5, "formation_energy_eV_per_atom": -0.134, "structure_is_from": "the Materials Project"}], "energy_above_that_mixture_meV_per_atom": 23}, "structure": {"cell": {"a": 4.967, "b": 4.763, "c": 6.823}, "sites": [["Ti", "4e", 0, 0.25, 0.6257], ["Mn", "4c", 0.25, 0.25, 0.25], ["Fe", "4a", 0, 0, 0]], "relaxed_in": "r²SCAN", "before_relaxation": {"source": "a calculated one from the Alexandria database", "space_group": "Imma", "cell": {"a": 4.71, "b": 4.764, "c": 6.809}, "sites": [["Ti", "4e", 0, 0.25, 0.6239], ["Mn", "4c", 0.25, 0.25, 0.25], ["Fe", "4a", 0, 0, 0]]}}, "notes_on_the_results": {"notes": ["The hull is built from a list of measured and predicted phases of these elements, in the same method. Most of those were relaxed by a learned potential and then loosely by DFT, which in a few left the potential's cell as it was. Where a further search of such a phase's structure and magnetic order ended lower and lowers the hull, that result counts.", "The TiFe₂ in the mixture lies 7 meV per atom below a measured form, which is in space group P6_3/mmc (COD 1539904).", "The relaxed crystal is itself among the listed phases, one from Alexandria."]}, "run_times": {"relaxation_and_ground_state": ["The learned potential PET-OMat, first guess at the structure, which DFT may not use (6 atoms): 9 s on 4 vCPUs (AMD EPYC).", "r²SCAN single point, 3 runs (6 atoms, spin-polarised): from 18 s (5×5×5 k-mesh) to 45 s (8×8×8 k-mesh, light settings) on 4 vCPUs (AMD EPYC), summing to 1.7 min.", "r²SCAN single point (6 atoms, 8×8×8 k-mesh, spin-polarised, light settings): 53 s on 16 vCPUs (AMD EPYC).", "r²SCAN relaxation, 3 runs (6 atoms, spin-polarised): from 9 s (8×8×8 k-mesh, 2 steps) to 18 s (1,152 k-points, 4 steps) on 16 vCPUs (AMD EPYC), summing to 41 s.", "r²SCAN single point, 19 runs: from 10 s (6 atoms, 8×8×8 k-mesh, light settings) to 34 s (6 atoms, 8×8×8 k-mesh, spin-polarised, light settings) on 4 vCPUs (AMD EPYC), summing to 6.5 min.", "r²SCAN single point, 3 runs (6 atoms, spin-polarised): from 13 s to 25 s (both of those: 8×8×8 k-mesh, light settings) on 16 vCPUs (AMD EPYC), summing to 54 s.", "r²SCAN relaxation, with its SCF unconverged (6 atoms, 8×8×8 k-mesh, spin-polarised): 1.8 min on 16 vCPUs (AMD EPYC).", "r²SCAN relaxation (6 atoms, 8×8×8 k-mesh, spin-polarised, 9 steps): 13 min on 16 vCPUs (AMD EPYC).", "r²SCAN single point with band energies (6 atoms, 1,152 k-points, bands at 433 k-points, spin-polarised): 19 s on 16 vCPUs (AMD EPYC).", "Together these used 5.3 vCPU-hours."]}}